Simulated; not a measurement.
{"formula": "AgBiSe2", "space_group": "Fdd2", "property": "electric field gradients and quadrupole couplings", "method": {"name": "r²SCAN+rVV10", "program": "dft", "known_error": "In our tests on 74 crystals, 83 quadrupole couplings of various elements lay typically 10% from the measured ones, and within 25% four times in five, though small ones can be far off."}, "notes": ["The gradients are for atoms at rest. Vzz is the tensor's principal value of largest size. A coupling is the size of eQVzz/h, for the isotope's tabulated quadrupole moment Q (Stone, IAEA, INDC(NDS)-0833, 2021, and for Bi arXiv:2503.19488). The gradients are calculated with harder PAW data than usual, which can change the gradients at elements other than Bi by about a tenth.", "Spin–orbit coupling is left out, which can move the gradients at and beside Bi. In our tests it moved some heavy elements' by next to nothing, and Bi's in Bi₂Se₃ by over half.", "The remaining notes are on the crystal's structure and ground state.", "r²SCAN+rVV10 puts Cu's and Ag's filled d levels too high, so such a compound's gap is typically 0.6 to 1.1 eV too narrow, and can close.", "With spin–orbit coupling a gap in r²SCAN+rVV10 is usually too narrow, so it needn't be nearer the real one than the gap without."], "caution": "Some of these results are doubtful; see the notes after them.", "values": {"sites": {"Ag": {"Vzz_1e21_V_per_m2": -2.51, "asymmetry": 0.21}, "Bi": {"Vzz_1e21_V_per_m2": -5.24, "asymmetry": 0.06, "Vzz_axis": "along c", "isotope": "209Bi", "quadrupole_coupling_size_MHz": 53.4, "highest_NQR_line_MHz": 8.9}, "Se": {"Vzz_1e21_V_per_m2": 14.8, "asymmetry": 0.82}}}, "structure": {"cell": {"a": 8.248, "b": 11.62, "c": 8.3}, "sites": [["Ag", "8a", 0, 0, 0], ["Bi", "8a", 0, 0, 0.4792], ["Se", "16b", 0.0106, 0.2467, 0.961]], "relaxed_in": "r²SCAN+rVV10", "starting_structure": "a calculated one from the Alexandria database"}, "ground_state": {"method": "r²SCAN+rVV10", "program": "dft", "energy_above_hull_meV_per_atom": 42, "magnetic_order": "none"}, "notes_on_the_results": {"notes": ["By Löwdin's projections, Bi's p orbital along the axis of Vzz holds 0.79 electrons, and the two across it 0.78 each on average. These counts move charge from anions to cations, so they compare only between sites with like neighbours, and to about 0.03 electron. In our tests an imbalance of under 0.2 electron followed the gradient poorly.", "Where the asymmetry is near 1, Vzz's sign and axis say little.", "The remaining notes are on the crystal's structure and ground state.", "The crystal's relaxation began in space group Cc with 8 atoms in the primitive cell, and ended within 0.03 Å of the higher symmetry of space group Fdd2.", "The crystal lies 42 meV per atom above another structure of this formula, one from the Materials Project in space group R-3m."]}, "run_times": {"this_property": ["r²SCAN+rVV10 single point with electric field gradients (8 atoms, 200 k-points, 800 eV cutoff): 76 s on 4 vCPUs (AMD EPYC).", "r²SCAN+rVV10 single point (8 atoms, 200 k-points): 36 s on 4 vCPUs (AMD EPYC).", "Together these used 7.5 vCPU-minutes."]}}